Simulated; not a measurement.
{"formula": "Mg2CoWO6", "space_group": "P2_1/c", "property": "magnetic ordering temperature, exchange couplings and magnons", "method": {"name": "r²SCAN+U (U = 2.3 eV on Co and 3 eV on W) fit to collinear orders' energies, with a classical Monte Carlo", "program": "The DFT code and UppASD 6.0.2", "known_error": "On oxides and fluorides with a U it was mostly too low, and came within a quarter of the measured ordering temperature for 7 of 9 in our first test but only 1 of 11 in a second, where it gave 0.1 to 2 times the measured one, and it was far too high for a ferromagnetic iodide."}, "notes": ["The couplings are from the energies of collinear orders, with the relaxed crystal held. 18 runs were made, in cells of up to 40 atoms. The k-meshes have 24 to 54 points.", "The magnons are from linear spin-wave theory without anisotropy.", "The Curie–Weiss temperature is much rougher than an ordering temperature, and can have the wrong sign where couplings compete.", "A coupling's neighbours are the number of such pairs that an atom of its first site has, on average.", "With the same couplings, quantum spins S would have mean-field and Curie–Weiss temperatures (S + 1)/S times as large as these classical ones.", "With a U the couplings and magnons may still be too strong. Classical spins order too low, which can hide that in the temperature.", "The values leave out spin–orbit coupling.", "The remaining notes are on the crystal's structure and ground state.", "In our tests on oxides, the gap in r²SCAN with a U missed measured ones by 0.5 eV on average, and was about as often too wide as too narrow.", "r²SCAN+U can choose the wrong magnetic order, or give one to a crystal that really has none."], "structure": {"cell": {"a": 5.107, "b": 5.279, "c": 9.187, "beta": 123.55}, "sites": [["Mg", "4e", 0.2243, 0.0502, 0.7308], ["Co", "2a", 0, 0, 0], ["W", "2d", 0.5, 0, 0.5], ["O", "4e", 0.1348, 0.1763, 0.4504], ["O", "4e", 0.2438, 0.701, 0.409], ["O", "4e", 0.401, 0.0856, 0.2695]], "relaxed_in": "r²SCAN+U (U = 2.3 eV on Co and 3 eV on W)", "starting_structure": "a calculated one from the Materials Project"}, "values": {"neel_temperature_K": 15, "mean_field_temperature_K": 21, "curie_weiss_temperature_K": -27, "model_keeps_the_order": true, "magnon_bandwidth_meV": 4.1, "fastest_magnon_speed_km_per_s": 2.7, "slowest_magnon_speed_km_per_s": 2.0, "mean_spins_with_what_they_induce_μB": {"Co": 3.0}, "chief_couplings": [{"pair": "Co–Co", "distance_Å": 5.11, "neighbours": 2, "spins": "opposed", "J_meV": -0.5}, {"pair": "Co–Co", "distance_Å": 5.28, "neighbours": 2, "spins": "parallel", "J_meV": -0.06}, {"pair": "Co–Co", "distance_Å": 5.3, "neighbours": 4, "spins": "opposed", "J_meV": -0.2}, {"pair": "Co–Co", "distance_Å": 5.3, "neighbours": 4, "spins": "parallel", "J_meV": -0.15}, {"pair": "Co–Co", "distance_Å": 7.34, "neighbours": 2, "spins": "opposed", "J_meV": -1.67}, {"pair": "Co–Co", "distance_Å": 7.66, "neighbours": 2, "spins": "opposed", "J_meV": -0.52}]}, "ground_state": {"method": "r²SCAN+U", "program": "dft", "energy_above_hull_meV_per_atom": 72, "magnetic_order": "antiferromagnetic"}, "notes_on_the_results": {"notes": ["They are fitted to E = −Σ J e·e over pairs of unit vectors, so a positive J favours parallel spins. There are 7 couplings, out to 9.2 Å, which take in those of longer bonds. Of the couplings, 1 is too small to tell from none, and taken as none. The fit has no separate term for 5 bonds within that reach, the shortest at 7.34 Å, so their couplings are either missing or taken in by others. The fit misses the energies by 0.01 meV per spin, where those energies span 6.2 meV per spin.", "All of one atom's couplings add up to: Co +5.46 meV. In such a sum each counts as positive where it favours this order. In the model, parallel spins lie 6.2 meV per spin above this order, with the structure held.", "In the model this order is stable against every small turn, so no spiral, canting or other order lies lower.", "The remaining notes are on the crystal's structure and ground state.", "Another structure of this formula, one from the Materials Project in space group R3, lies 41 meV per atom below the crystal."]}, "run_times": {"this_property": ["r²SCAN+U single point, 17 runs (spin-polarised): from 12 s (20 atoms, 54 k-points) to 53 s (40 atoms, 36 k-points) on 16 vCPUs (AMD EPYC), summing to 6.8 min.", "r²SCAN+U single point (20 atoms, 54 k-points, spin-polarised): 27 s on 4 vCPUs (AMD EPYC).", "UppASD, classical Heisenberg Monte Carlo temperature scan with the model's ground state and spin waves (4 spins and 32 couplings per cell, supercells of some thousands of spins): 22 s on 16 vCPUs (AMD EPYC).", "Together these used 1.9 vCPU-hours."]}}